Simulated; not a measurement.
{"formula": "Ta2MoIr", "space_group": "P4/mmm", "property": "Bader charges", "method": {"name": "r²SCAN, with Bader's analysis of the density", "program": "our DFT code", "known_error": "In our tests on over 100 crystals, our DFT code's and VASP's mean charges of an element differed by 0.01 e in the median, and by about 0.3 e at most, in perchlorates, where our DFT code's match a calculation with all the electrons."}, "notes": ["A Bader charge is not an oxidation state: in a salt it's usually smaller, and in an alloy it also counts how the atoms share the space.", "Our own script averages the atoms' charges, and gives any maximum of the density on a bond between two like atoms of a non-metal or metalloid to those atoms.", "Electrons between the atoms, as in an electride, count as an atom's unless the density has a maximum there.", "The values leave out spin–orbit coupling."], "structure": {"cell": {"a": 4.445, "c": 3.305}, "sites": [["Ta", "2e", 0, 0.5, 0.5], ["Mo", "1a", 0, 0, 0], ["Ir", "1c", 0.5, 0.5, 0]], "relaxed_in": "r²SCAN", "starting_structure": "a calculated one from the Alexandria database"}, "values": {"mean_charges_e": {"Ta": 1.12, "Mo": -0.37, "Ir": -1.87}, "mean_basin_volumes_Å3": {"Ta": 13.7, "Mo": 16.7, "Ir": 21.1}}, "ground_state": {"method": "r²SCAN", "program": "our DFT code", "energy_above_hull_meV_per_atom": 23, "magnetic_order": "none"}, "run_times": {"this_property": ["Our DFT code, r²SCAN single point with Bader charges (4 atoms, 3,146 k-points): 36 s on 4 vCPUs (Intel Xeon)."]}}